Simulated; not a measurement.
{"formula": "Ti6MoIr5", "space_group": "Cmmm", "property": "Bader charges", "method": {"name": "r²SCAN, with Bader's analysis of the density", "program": "our DFT code", "known_error": "In our tests on over 100 crystals, our DFT code's and VASP's mean charges of an element differed by 0.01 e in the median, and by about 0.3 e at most, in perchlorates, where our DFT code's match a calculation with all the electrons."}, "notes": ["Sites are numbered by element in the order of the structure's list, and are given only where an element's atoms differ by 0.05 e or more.", "A Bader charge is not an oxidation state: in a salt it's usually smaller, and in an alloy it also counts how the atoms share the space.", "Our own script averages the atoms' charges, and gives any maximum of the density on a bond between two like atoms of a non-metal or metalloid to those atoms.", "Electrons between the atoms, as in an electride, count as an atom's unless the density has a maximum there.", "The values leave out spin–orbit coupling."], "structure": {"cell": {"a": 4.296, "b": 12.898, "c": 6.459}, "sites": [["Ti", "4k", 0, 0, 0.244], ["Ti", "8n", 0, 0.3338, 0.2466], ["Mo", "2b", 0.5, 0, 0], ["Ir", "2c", 0.5, 0, 0.5], ["Ir", "4i", 0, 0.1689, 0], ["Ir", "4j", 0, 0.1668, 0.5]], "relaxed_in": "r²SCAN", "starting_structure": "a calculated one from the Alexandria database"}, "values": {"mean_charges_e": {"Ti": 1.5, "Mo": -0.56, "Ir": -1.68}, "charges_of_unlike_sites_e": {"Ti1": 1.46, "Ti2": 1.51, "Ir1": -1.73, "Ir2": -1.84, "Ir3": -1.5}, "mean_basin_volumes_Å3": {"Ti": 9.0, "Mo": 17.8, "Ir": 21.4}}, "ground_state": {"method": "r²SCAN", "program": "our DFT code", "energy_above_hull_meV_per_atom": 23, "magnetic_order": "none"}, "run_times": {"this_property": ["Our DFT code, r²SCAN single point with Bader charges (12 atoms, 480 k-points): 48 s on 4 vCPUs (AMD EPYC)."]}}